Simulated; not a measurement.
{"formula": "SrRuGa", "space_group": "P4/nmm", "property": "plasma frequency and Fermi velocity", "method": {"name": "r²SCAN", "program": "The DFT code and BoltzTraP2 26.3.1", "known_error": "In our tests on 28 metals, its plasma frequencies missed the measured ones by 13% in the median and were mostly too high, most of all in the magnets Fe and FeSn, at 1.7 and 2.6 times the measured."}, "notes": ["BoltzTraP2 interpolated the bands from 356 irreducible k-points. The sums over the Fermi surface are at 300 K, without spin–orbit coupling. The plasma frequency is Drude's, unscreened. All electrons are taken to have one mean free path λ, which isn't calculated. Correlations that make electrons heavier are left out."], "structure": {"origin_choice": 2, "cell": {"a": 4.587, "c": 6.78}, "sites": [["Sr", "2c", 0.25, 0.25, 0.3138], ["Ru", "2a", 0.75, 0.25, 0], ["Ga", "2c", 0.25, 0.25, 0.8545]], "relaxed_in": "r²SCAN", "starting_structure": "a calculated one from the Open Quantum Materials Database"}, "values": {"plasma_frequency_eV": 3.18, "rms_fermi_velocity_1e5_m_per_s": 4.18, "resistivity_times_mean_free_path_1e-16_ohm_m2": 20.7, "lowest_plasma_frequency_eV": 2.4, "highest_plasma_frequency_eV": 3.5, "resistivity_times_mean_free_path_along_best_axis_1e-16_ohm_m2": 17.1, "resistivity_times_mean_free_path_along_worst_axis_1e-16_ohm_m2": 35.8}, "ground_state": {"method": "r²SCAN", "program": "dft", "energy_above_hull_meV_per_atom": 14, "magnetic_order": "none"}, "notes_on_the_results": {"notes": ["The plasma frequency is 3.50 eV in the ab plane and 2.40 along c, with a root mean square of 3.18. On their own k-mesh, these sums have 0.53 states per eV and atom at the Fermi level.", "The resistivity times λ is 17.1 × 10⁻¹⁶ Ω m² in the ab plane and 35.8 along c, with a harmonic mean of 20.7."]}, "run_times": {"this_property": ["r²SCAN single point with band energies, 2 runs (6 atoms, 294 k-points): 14 s (bands at 60 k-points) and 15 s (bands at 144 k-points) on 4 vCPUs (AMD EPYC).", "r²SCAN single point with band energies, 3 runs (6 atoms, 294 k-points): from 8 s to 9 s (both of those: bands at 320 k-points) on 16 vCPUs (AMD EPYC), summing to 25 s.", "BoltzTraP2, band interpolation and Boltzmann transport, 3 runs (6 atoms, 4 bands): from 3 s (60 irreducible k-points) to 4 s (356 irreducible k-points) on 4 vCPUs (AMD EPYC), summing to 10 s.", "Together these used 9.3 vCPU-minutes."]}}